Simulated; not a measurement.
{"formula": "WSe2", "space_group": "P-6m2", "property": "lattice thermal conductivity", "of": {"temperature_K": 600}, "method": {"name": "the phonons' Boltzmann equation with three-phonon, four-phonon and isotope scattering, and wave-like tunnelling between branches, on forces from r²SCAN+rVV10", "program": "The DFT code, phono3py 4.13 and FourPhonon 1.3, with our own scripts for the force constants", "known_error": "In our test of r²SCAN+rVV10 near 300 K on 14 crystals of layers or chains, and none of molecules, it was typically a factor of 1.4 from the measured value, and mostly too high."}, "notes": ["The conductivity is a mean over directions, for the perfect lattice as it is at 0 K, whether or not that survives to this temperature.", "The force constants were fitted to the forces in 90 randomly displaced supercells, with Born charges found by perturbation theory with r²SCAN.", "Across weak bonds the value is the least sure: in three layered crystals, other random supercells moved it by 11 to 24%, and the ratio of the best direction to the worst by up to 37%.", "The strongest bonds set the cubic forces' share, which says little of a loosely held atom.", "The carriers' medians are weighted by the heat that each mode carries, and that of the free path needn't be the product of the other two. These medians follow whichever modes still carry the heat, so more scattering can raise them.", "The carriers' speed along a direction is only its part that way, and the figures that name no direction are of the mean.", "Branches are counted from the lowest at each wavevector.", "The phonons' mesh has 675 wavevectors, and a listed mode's share of the heat is that of all its equivalent wavevectors together. The modes nearest Γ also stand for the longer waves that the mesh misses, so their shares, and those of the lowest frequencies, depend on the mesh.", "The grains' walls are taken to scatter every phonon. The values by axis within one grain include tunnelling.", "An element's sites are numbered in the order in which the structure lists them.", "Wavevectors q are in the reciprocal axes of the conventional cell.", "The values leave out spin–orbit coupling.", "The remaining notes are on the crystal's structure and ground state.", "The gap in r²SCAN+rVV10 is typically 20 to 30% too narrow, by our tests.", "With spin–orbit coupling a gap in r²SCAN+rVV10 is usually too narrow, so it needn't be nearer the real one than the gap without."], "caution": "Some of these results are doubtful; see the notes after them.", "structure": {"cell": {"a": 3.303, "c": 26.503}, "sites": [["W", "1a", 0, 0, 0], ["W", "1d", "1/3", "2/3", 0.5], ["W", "2g", 0, 0, 0.2517], ["Se", "2g", 0, 0, 0.4372], ["Se", "2h", "1/3", "2/3", 0.0628], ["Se", "2i", "2/3", "1/3", 0.1889], ["Se", "2i", "2/3", "1/3", 0.3145]], "relaxed_in": "r²SCAN+rVV10", "starting_structure": "a calculated one from the Open Quantum Materials Database"}, "values": {"conductivity_W_per_m_K": 19, "conductivity_by_axis_W_per_m_K": {"a": 28, "b": 28, "c": 0.75}, "isotopically_pure_conductivity_W_per_m_K": 19, "conductivity_in_100_nm_grains_W_per_m_K": 10, "conductivity_by_axis_within_one_100_nm_grain_W_per_m_K": {"a": 15, "b": 15, "c": 0.34}, "frequency_below_which_heat_is_carried_in_100_nm_grains_cm-1": {"50%": 77, "90%": 117}, "percent_of_heat_by_the_lowest_three_branches_in_100_nm_grains": 25, "lattice_thermal_diffusivity_mm2_per_s": 9.6, "isochoric_heat_capacity_MJ_per_m3_K": 1.95, "heat_carriers": {"median_free_path_nm": 71, "median_speed_km_per_s": 2.6, "median_lifetime_ps": 24, "percent_of_heat_capacity_that_carries_half_the_heat": 3.5}, "heat_carriers_along_the_best_direction": {"median_speed_km_per_s": 2.2, "median_lifetime_ps": 24, "percent_of_heat_capacity_that_carries_half_the_heat": 2.5}, "heat_carriers_along_the_worst_direction": {"median_speed_km_per_s": 1.3, "median_lifetime_ps": 120, "percent_of_heat_capacity_that_carries_half_the_heat": 0.03}, "frequency_below_which_heat_is_carried_cm-1": {"50%": 70, "90%": 108}, "percent_of_heat_by_frequency_cm-1": {"0 to 40": 22, "40 to 60": 13, "60 to 80": 27, "80 to 100": 20, "100 to 120": 12, "120 to 140": 2, "over 140": 3}, "percent_of_heat_by_branch": {"1": 9, "2": 7, "3": 7, "4": 6, "5": 8, "6": 7, "7 to 36": 55}, "modes_that_carry_the_most_heat": [{"branch": 9, "at": "q = (1/15, 0, 1/3)", "equivalent_wavevectors": 12, "frequency_cm-1": 36, "speed_km_per_s": 4.5, "lifetime_ps": 54, "percent_of_heat": 3.4}, {"branch": 9, "at": "q = (1/15, 0, 0)", "equivalent_wavevectors": 6, "frequency_cm-1": 36, "speed_km_per_s": 4.5, "lifetime_ps": 62, "percent_of_heat": 2.4}, {"branch": 10, "at": "q = (1/15, 0, 1/3)", "equivalent_wavevectors": 12, "frequency_cm-1": 38, "speed_km_per_s": 4.4, "lifetime_ps": 44, "percent_of_heat": 1.7}, {"branch": 9, "at": "q = (1/15, 1/15, 1/3)", "equivalent_wavevectors": 12, "frequency_cm-1": 61, "speed_km_per_s": 4.0, "lifetime_ps": 32, "percent_of_heat": 1.4}, {"branch": 12, "at": "q = (2/15, 1/15, 1/3)", "equivalent_wavevectors": 24, "frequency_cm-1": 88, "speed_km_per_s": 3.2, "lifetime_ps": 26, "percent_of_heat": 1.3}, {"branch": 11, "at": "q = (2/15, 1/15, 1/3)", "equivalent_wavevectors": 24, "frequency_cm-1": 87, "speed_km_per_s": 3.2, "lifetime_ps": 26, "percent_of_heat": 1.3}, {"branch": 11, "at": "q = (2/15, 0, 1/3)", "equivalent_wavevectors": 12, "frequency_cm-1": 71, "speed_km_per_s": 3.9, "lifetime_ps": 41, "percent_of_heat": 1.2}, {"branch": 9, "at": "q = (2/15, 0, 1/3)", "equivalent_wavevectors": 12, "frequency_cm-1": 69, "speed_km_per_s": 4.0, "lifetime_ps": 35, "percent_of_heat": 1.2}], "heat_capacity_weighted_anharmonic_linewidth_percent_of_frequency": 0.49, "cubic_forces_at_classical_thermal_displacements_percent_of_harmonic": 18, "four_phonon_percent_of_heat_carrying_phonons_scattering": 5, "tunnelling_percent_of_conductivity": 0}, "ground_state": {"method": "r²SCAN+rVV10", "program": "dft", "energy_above_hull_meV_per_atom": 5, "magnetic_order": "none"}, "notes_on_the_results": {"notes": ["The conductivity would be 7% higher without four-phonon scattering, and 18% lower in the relaxation-time approximation.", "Our own correction for the longest sound waves, which phono3py's mesh samples poorly, gives 5% of the conductivity.", "By the fitted force constants, the lowest optical mode at Γ is 11 cm⁻¹, moving the atoms mostly perpendicular to c, with 54% of its kinetic energy on W (38% on W1 and 12% on W2) and 46% on Se (32% on Se2 and 11% on Se1); and the lowest mode of the waves that double the cell, at A, is 6 cm⁻¹, moving the atoms mostly perpendicular to c, with 54% of its kinetic energy on W (32% on W3 and 22% on W2) and 46% on Se (19% on Se1 and 14% on Se4). Under 40 cm⁻¹ the fit can be off by tens of cm⁻¹, and can hide a weak instability. A mode can be low because its atoms are heavy, so these shares needn't show which atom is held most loosely.", "In its harmonic spectrum, by frozen waves, a mode at Γ or on the zone's boundary is too soft, beside the calculation's noise, to be sure of its frequency or that it's real.", "The remaining notes are on the crystal's structure and ground state.", "The crystal lies 5 meV per atom above another structure of this formula, a measured one (COD 9012193) in space group P6_3/mmc."]}, "run_times": {"this_property": ["Drawing of randomly displaced supercells: 2 s on 4 vCPUs (AMD EPYC).", "r²SCAN+rVV10 single point, 94 runs: from 7 s (36 atoms, 9 k-points) to 41 s (60 atoms, 12 k-points) on 16 vCPUs, summing to 31 min.", "r²SCAN DFPT permittivity and Born charges with their ground state (12 atoms, 64 k-points, further k-points of its own for the field's response): 17 s on 16 vCPUs (AMD EPYC).", "phono3py and FourPhonon, phonon Boltzmann transport with three-phonon scattering and randomly sampled four-phonon processes, after a fit of force constants to given forces (12 atoms, 675 three-phonon q-points): 4.5 min on 16 vCPUs (AMD EPYC).", "Together these used 9.6 vCPU-hours."]}}